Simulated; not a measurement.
{"formula": "Sr2NiP2", "space_group": "C2/m", "property": "optical response and colour of a metal", "method": {"name": "r²SCAN", "program": "dft", "known_error": "In our tests on 21 metals, its reflectance near 633 nm missed the measured one by 4 percentage points in the median, but by 19 to 28 in copper, TiN and AuAl₂, and in an earlier test by 38 in VN."}, "notes": ["The spectrum is that of independent particles, without local fields or spin–orbit coupling. The free electrons' damping isn't calculated, but taken as 0.1 eV. The transitions between bands are smeared by 0.1 eV, and their lifetimes, which would smooth peaks and dips, are left out.", "A reflectance is a flat surface's at normal incidence, and the colour is that of its mirror reflection in daylight. They and ε are means over polarisations. The film is free-standing and has that mean ε, and the sunlight is AM1.5G. The sphere is far smaller than the wavelength, and a value for a range is a mean over photon energy. The dip is the lowest clear local minimum from 390 to 750 nm, and its place is only rough.", "The lowest plasmon is taken as the first energy at which ε₁ rises through zero with an ε₂ under 2, or under 5 if that zero is sharp. The strongest peak of energy loss can lie far higher. Over 8 eV ε₁ often grazes zero, so the plasmon can be many eV wide, and another zero could have counted. Its energy hasn't been tested against measurement."], "values": {"unscreened_plasma_energy_of_free_electrons_eV": 2.29, "least_unscreened_plasma_energy_over_polarisations_eV": 0.74, "polarisation_of_plasmon_and_onset": "in the direction in which the crystal conducts best", "lowest_plasmon_eV": 14.01, "interband_onset_eV": null, "reflectance_percent": {"450 nm": 34, "550 nm": 35, "633 nm": 35, "650 nm": 35}, "permittivity_at_633_nm": {"ε1": 5.1, "ε2": 9.3}, "dip_in_reflectance": {"wavelength_nm": 400, "reflectance_percent": 28}, "interband_ε2": {"0.5 eV": 8.6, "0.75 eV": 13, "1 eV": 6.5, "1.25 eV": 5.7, "1.5 eV": 13, "2 eV": 9.3, "3 eV": 6.5, "5 eV": 5.6}, "colour_CIELAB": {"L*": 65, "a*": 1, "b*": 3, "C*": 3}, "sunlight_absorbed_by_an_opaque_piece_percent": 62, "daylight_through_a_10_nm_film_percent": 45, "width_of_hyperbolic_range_eV": 0.27, "absorption_of_a_small_sphere_in_water_um2_per_um3": {"400 to 700 nm": 17, "700 to 1350 nm": 7.8}, "mean_interband_ε2_from_800_to_2500_nm": 9.3}, "structure": {"cell": {"a": 11.196, "b": 3.943, "c": 10.629, "beta": 107.84}, "sites": [["Sr", "4i", 0.0887, 0, 0.4019], ["Sr", "4i", 0.3027, 0, 0.8627], ["Ni", "4i", 0.43, 0, 0.1757], ["P", "4i", 0.0374, 0, 0.9089], ["P", "4i", 0.3516, 0, 0.345]], "relaxed_in": "r²SCAN", "starting_structure": "a calculated one from the Alexandria database"}, "ground_state": {"method": "r²SCAN", "program": "dft", "energy_above_hull_meV_per_atom": 68, "magnetic_order": "none"}, "notes_on_the_results": {"notes": ["The free electrons' plasma energy is 2.29 eV (3.6 along b, 1.4 at 10° from a and 0.7 at 28° from c). The plasmon is given for light polarised in the direction in which the crystal conducts best. That polarisation's ε₁ first rises through zero at 1.62 eV, but with an ε₂ of 5.2 that is too damped to count as a plasmon. The lowest zero that is sharp, or has little loss, is the plasmon at 14.01 eV.", "Up to 8 eV, the mean ε₂ of the transitions between bands has local peaks of 13 at 0.7 eV, 13 at 1.5 eV and 6.7 at 5.6 eV. For light polarised in the direction in which the crystal conducts best, the ε₂ of the transitions between bands is already over 1 at 0.3 eV, the lowest energy that is looked at, so no onset is given. A clear window, in which it stays under 1 just above the plasmon, is looked for only where the plasmon lies under 5 eV.", "At 633 nm, by axis, ε is 1.9 + 5.8i along b, 4.1 + 18i at 9° from c and 9.2 + 4.2i nearly perpendicular to the bc plane. Depending on the polarisation, the reflectance runs from 27 to 49%, a contrast of 22 points.", "The absorption of a small sphere of it in water has no strong, clear peak between 0.5 and 5 eV, but rises to 41 μm² per μm³ by 5 eV. The sphere's plasmon needs ε₁ near −3.5 and a small ε₂.", "From 0.3 eV, the lowest energy that is looked at, to 0.57 eV the crystal is hyperbolic: ε₁ is negative for one polarisation and positive for another, and in both larger in size than ε₂. The loss matters least at 0.44 eV, where ε is −60 + 28i along b and 18 + 9.9i at 3° from c. Its upper end is set by the negative ε₁, and just beyond it ε is −24 + 25i along b. The next widest such range is from 0.87 to 1.09 eV."]}, "run_times": {"this_property": ["r²SCAN single point with independent-particle optics (10 atoms, 288 k-points, 144-point k-mesh for the optics, 143 bands, k·p interpolation between the k-points): 45 s on 16 vCPUs (AMD EPYC)."]}}